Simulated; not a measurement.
{"formula": "Ca2AlMoO6", "space_group": "P2_1/c", "property": "band gap", "method": {"name": "HSE06, without phonons or spin–orbit coupling", "program": "dft", "known_error": "In our one test on a magnet of a 4d or 5d metal HSE06's gap was about 2 eV wider than the measured one, and in 44 magnetic insulators of 3d metals it missed by 0.7 eV on average."}, "notes": ["Those differ slightly, which adds to the error of any difference between the runs, and can by itself fail a check.", "The least direct gap is taken within one spin.", "HSE06's band edges were sought on its k-mesh, at points where the ground state's bands lie at or near their edges, and where its own levels pointed to a narrower gap. So a place that symmetry doesn't fix is usually taken from those bands, and is only rough.", "An atomic sphere holds only a third to three quarters of a 4d or 5d ion's spin.", "Coordinates of k are in the reciprocal axes of the conventional cell.", "The remaining notes are on the crystal's structure and ground state.", "The gap in r²SCAN+U may be too narrow, but a U on Mo or W can also open a gap in a crystal that is really a metal.", "r²SCAN+U can choose the wrong magnetic order, or give one to a crystal that really has none.", "A U can give moments to a compound with one d electron that really has none, as it does the metal SrVO₃, and VO₂, whose ions really pair."], "caution": "Some of these results are doubtful; see the notes after them.", "values": {"band_gap_eV": 1.55, "gap_type": "indirect", "valence_top_at": "near k = (0.46, 0, −0.25)", "conduction_bottom_at": "Γ", "least_direct_gap_eV": 1.64, "least_direct_gap_at": "near k = (0.05, 0, 0.39)", "sizes_of_the_largest_moments_within_atomic_spheres_μB": {"Mo": 0.51}}, "structure": {"cell": {"a": 5.328, "b": 5.372, "c": 9.264, "beta": 124.63}, "sites": [["Ca", "4e", 0.2402, 0.0378, 0.7467], ["Al", "2a", 0, 0, 0], ["Mo", "2d", 0.5, 0, 0.5], ["O", "4e", 0.1635, 0.2191, 0.4603], ["O", "4e", 0.2566, 0.7148, 0.4651], ["O", "4e", 0.3144, 0.0164, 0.2427]], "relaxed_in": "r²SCAN+U (U = 2.7 eV on Mo)", "starting_structure": "a calculated one from the Alexandria database"}, "ground_state": {"method": "r²SCAN+U", "program": "dft", "energy_above_hull_meV_per_atom": 8, "band_gap_eV": 1.09, "magnetic_order": "ferromagnetic"}, "notes_on_the_results": {"notes": ["Both edges belong to the majority spin.", "HSE06 can hold up moments and open a false gap in a compound of a 4d or 5d metal that is really a metal, as many ruthenates and molybdates are."]}, "run_times": {"this_property": ["HSE06 single point with band energies (20 atoms, 36 k-points, bands at 9 k-points, spin-polarised): 73 s on 16 vCPUs (AMD EPYC).", "PBEsol+U single point, 2 runs (20 atoms, 12 k-points, spin-polarised): 9 to 10 s each on 4 vCPUs (AMD EPYC).", "PBEsol+U search for the lowest filling of the orbitals (20 atoms, 12 k-points, spin-polarised, light settings): 96 s on 4 vCPUs (AMD EPYC).", "HSE06 single point with band energies (20 atoms, 36 k-points, bands at 9 k-points, spin-polarised): 4.5 min on 16 vCPUs (AMD EPYC).", "Together these used 1.7 vCPU-hours."]}}